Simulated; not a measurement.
{"series": "adsorption of a growth species, as the top layers change (reaction: InCH₃(g) → InCH₃*; crystal: Si; face: (001)-2×1; cover: none)", "what_changes": "the top layers", "about": "These values are gathered from the members' own records, and the series may have further members that aren't given here. A pair of members is compared in the methods that have both. The methods disagree on it if two put it in opposite orders, each by more than any stated margin, and it's otherwise too close to tell if one is within that margin. Signs are counted likewise. A percentage is null where the mean size is within the margin. Agreement between methods doesn't show that they're right.", "quantities": [{"quantity": "the adsorption energy, in eV", "methods_and_checks": ["Plane-wave PAW DFT on slabs in the DFT code, with no zero-point terms. A learned potential proposed the structures, r²SCAN+rVV10 converged them, and any other method is a single point on those. This sort of step hasn't been checked against measurements. Where 17 of our saddles' energies from the gas were set against experiments, mostly for small molecules on silicon and metals, r²SCAN+rVV10 was off by 0.38 eV on average (70% of their mean size), and too low in 16. On the same structures the error was 0.30 eV (55%) in rev-vdW-DF2, 0.28 eV (51%) in RPBE. RPBE has no dispersion term, so can put a state that dispersion binds, as it does a large adsorbed molecule, far too high. The methods' agreement is therefore also counted without it."], "members": [{"member": "the crystal's own", "r²SCAN+rVV10": -2.33, "HSE06-D3(BJ)": -2.3, "rev-vdW-DF2": -1.96, "RPBE": -1.45}, {"member": "with its top layer of As", "note": "Its own record lists a doubt. It opens a bond of the surface's as it binds.", "r²SCAN+rVV10": -1.99, "HSE06-D3(BJ)": -2.07, "rev-vdW-DF2": -1.58, "RPBE": -0.98, "ωB97M-V": -1.95}], "agreement": {"margin": 0.03, "all methods but RPBE": {"on_each_member's_sign": {"agree": 2, "disagree": 0}, "on_each_pair's_order": {"agree": 1, "disagree": 0}}, "all methods": {"on_each_member's_sign": {"agree": 2, "disagree": 0}, "on_each_pair's_order": {"agree": 1, "disagree": 0}}, "HSE06-D3(BJ) against r²SCAN+rVV10": {"on_each_member's_sign": {"agree": 2, "disagree": 0}, "on_each_pair's_order": {"agree": 1, "disagree": 0}, "mean_difference": -0.025, "mean_absolute_difference_as_percent_of_the_mean_size": 2.5, "mean_absolute_difference_in_changes_between_members_as_percent_of_their_mean_size": 32.4}, "rev-vdW-DF2 against r²SCAN+rVV10": {"on_each_member's_sign": {"agree": 2, "disagree": 0}, "on_each_pair's_order": {"agree": 1, "disagree": 0}, "mean_difference": 0.39, "mean_absolute_difference_as_percent_of_the_mean_size": 18.1, "mean_absolute_difference_in_changes_between_members_as_percent_of_their_mean_size": 11.8}, "RPBE against r²SCAN+rVV10": {"on_each_member's_sign": {"agree": 2, "disagree": 0}, "on_each_pair's_order": {"agree": 1, "disagree": 0}, "mean_difference": 0.945, "mean_absolute_difference_as_percent_of_the_mean_size": 43.8, "mean_absolute_difference_in_changes_between_members_as_percent_of_their_mean_size": 38.2}}}]}